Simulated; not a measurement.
{"material": "PdCu on CdZnTe₂(001)", "family": "metallic compounds on III–V and II–VI semiconductors", "design": {"semiconductor": "CdZnTe2", "face": "(001)", "contact": "PdCu"}, "name": "PdCu on CdZnTe₂(001)", "semiconductor": "CdZnTe2", "semiconductor_face": "(001)", "contact": "PdCu", "contact_structure": "relaxed from COD 9008813", "contact_space_group": "Pm-3m", "spin": "none, so any magnetic order is left out", "terminating_element": null, "segregated_element": null, "method": "Periodic cells of alternating semiconductor and contact, each with two interfaces and its own orientation of the contact, which takes the strain. The learned potential PET-MAD chose each cell's endings and arrangement. Our DFT code then relaxed all but the semiconductor's middle in r²SCAN (PAW, 480 eV). A barrier joins r²SCAN's Fermi level to the bulk's HSE06 band edges through the electrostatic potential in that middle, with spin–orbit coupling in the valence edge. It and the interface energy are means of the cell's two interfaces. The interface energy is against the bulk semiconductor and the strained contact, whose strain energy is the learned potential's, at the chemical potentials given, which are in the middle of any range that is left free, and against the pure element for any added atoms. That with no reservoir has each cell at the potentials that favour it least, of those that the two crystals allow with the difference between the two mixed elements held as given. A relaxation has settled once its forces are under 0.12 eV/Å and the next step promises under 0.03 eV, or once they are under 0.35 eV/Å and two steps have gained under 0.03 eV.", "check_against_measurements": {"summary": "This method failed its comparison with measurements on such contacts. Against 47 published barriers of cleanly laid contacts on III–V crystals, nearly all pure metals and two on an antimony-covered face, it was 0.30 eV off (root mean square), and 0.19 eV too low on average. The difference between two contacts on one crystal was 0.22 eV off, which is worse than the 0.17 eV of predicting none, though the difference between two semiconductors under one metal did beat that. These compounds, the ordered alloys and interface energies are unchecked. So these values are this method's, and aren't known to be a real contact's.", "properties": {}}, "notes": ["every interface is clean and at 0 K; the search lets the outer 3 to 4 Å of each crystal mix, which for a reactive metal can take up most or all of the contact, as that may be only 11 Å thick", "the search is short and can miss the lowest arrangement, and the barriers have no image lowering or band bending", "the k-mesh is shifted to leave out the zone's centre, so states at a band's very edge aren't sampled; a negative barrier means that the Fermi level lies in the band, and its size is rough", "VASP supplied the band edges' small steps from the k-mesh to the true extrema, and the spin–orbit shift", "the two mixed elements' chemical potentials differ as the energies of formation of CdTe and ZnTe do, or as nearly as the contact allows", "CdZnTe₂ is an ordered crystal, which stands for the alloy with equal parts", "a parent compound's calculated gap is 0.2 to 0.4 eV too narrow, so this crystal's is probably narrower than the real alloy's", "the comparison with measurements above has no II–VI crystal; in a separate one, electron barriers on ZnS, ZnTe and CdTe were nearly 0.4 eV too low"], "caution": "Some of these results are doubtful; see the notes after them.", "electron_barrier_eV": 0.7, "hole_barrier_eV": 0.78, "hse06_band_gap_eV": 1.48, "interface_energy_J_per_m2": 0.32, "interface_energy_with_no_reservoir_J_per_m2": 0.6, "values_are": "means over the cells", "cells_without_a_result": 0, "barrier_standard_error_eV": 0.07, "barrier_standard_error_is": "from the difference between a cell's two interfaces", "chemical_potentials_against_the_elements_eV": {"Cd": -0.56, "Zn": -0.56, "Te": -0.56, "Pd": -0.13, "Cu": -0.13}, "cells": [{"contact_face": "(100)", "contact_strains_percent": [-5.2, -5.2], "area_angstrom2": 39.9, "formula": "Cd8Cu20Pd26Te16Zn10", "electron_barrier_eV": 0.81, "hole_barrier_eV": 0.67, "interface_energy_J_per_m2": 0.28, "k_mesh": [4, 4, 1], "largest_force_eV_per_angstrom": 0.04, "relaxation_settled": true, "thickest_mixed_layer_angstrom": 0.7, "contact_atoms": 46, "contact_atoms_over_3.6_angstrom_from_the_semiconductors": 29, "structure_from_the_learned_potential": {"lattice_angstrom": [[4.468, 4.468, 0.0], [-4.468, 4.468, 0.0], [2.071, 0.487, 40.662]], "species": ["Pd", "Pd", "Pd", "Pd", "Pd", "Cu", "Cu", "Cu", "Cu", "Cu", "Pd", "Pd", "Pd", "Pd", "Pd", "Zn", "Te", "Cd", "Cd", "Te", "Te", "Zn", "Zn", "Te", "Te", "Cd", "Cd", "Te", "Te", "Zn", "Zn", "Te", "Te", "Cd", "Cd", "Te", "Te", "Zn", "Zn", "Te", "Te", "Cd", "Cd", "Te", "Te", "Pd", "Te", "Zn", "Zn", "Zn", "Pd", "Pd", "Pd", "Pd", "Pd", "Cu", "Cu", "Cu", "Cu", "Cu", "Pd", "Pd", "Pd", "Pd", "Pd", "Cu", "Cu", "Cu", "Cu", "Cu", "Pd", "Pd", "Pd", "Pd", "Pd", "Cu", "Cu", "Cu", "Cu", "Cu"], "cartesian_positions_angstrom": [[-0.593, 5.331, -16.85], [2.078, 4.423, -16.84], [-1.491, 2.64, -16.836], [1.178, 1.752, -16.816], [0.299, 8.001, -16.806], [-2.328, 4.428, -15.202], [-1.499, 7.113, -15.176], [-0.651, 0.873, -15.174], [1.185, 6.166, -15.158], [0.295, 3.569, -15.157], [0.286, 8.006, -13.604], [1.186, 1.753, -13.556], [-1.491, 2.615, -13.455], [2.09, 4.449, -13.41], [-0.576, 5.339, -13.398], [0.344, 3.444, -11.856], [-2.54, 4.417, -11.792], [-1.362, 7.308, -11.512], [2.197, 5.814, -11.059], [0.044, 2.234, -9.408], [0.083, 6.631, -9.23], [0.036, -0.02, -7.847], [-0.042, 4.362, -7.831], [2.234, 4.468, -6.376], [-2.234, 4.468, -6.376], [2.234, 2.234, -4.653], [2.234, 6.702, -4.653], [0.0, 6.702, -2.929], [0.0, 2.234, -2.929], [0.0, 0.0, -1.464], [0.0, 4.468, -1.464], [2.234, 4.468, 0.0], [-2.234, 4.468, 0.0], [2.234, 2.234, 1.724], [2.234, 6.702, 1.724], [0.0, 6.702, 3.447], [0.0, 2.234, 3.447], [0.0, 0.0, 4.912], [0.0, 4.468, 4.912], [2.234, 4.468, 6.376], [-2.234, 4.468, 6.376], [2.243, 2.257, 8.102], [2.268, 6.671, 8.105], [0.03, 6.698, 9.792], [-0.01, 2.317, 9.899], [-0.469, 4.782, 11.646], [2.241, 4.126, 12.051], [-2.92, 5.65, 12.068], [0.633, 7.532, 12.203], [-1.18, 2.36, 12.294], [-1.217, 6.675, 13.766], [-0.3, 0.446, 13.795], [-2.121, 4.039, 13.875], [0.603, 3.137, 13.893], [1.463, 5.814, 13.905], [-0.348, 4.944, 15.544], [-1.183, 2.236, 15.543], [0.538, 7.597, 15.547], [-3.006, 5.814, 15.554], [2.413, 3.996, 15.571], [-2.112, 4.017, 17.192], [1.472, 5.809, 17.184], [0.576, 3.14, 17.201], [-0.313, 0.455, 17.223], [-1.211, 6.697, 17.23], [-0.316, 4.911, 18.863], [-1.217, 2.243, 18.861], [2.359, 4.03, 18.862], [-2.998, 5.81, 18.866], [0.584, 7.594, 18.863], [-2.103, 4.024, 20.521], [1.468, 5.81, 20.523], [0.577, 3.129, 20.521], [-0.317, 0.45, 20.519], [-1.209, 6.703, 20.518], [-0.324, 4.92, 22.184], [-1.207, 2.242, 22.172], [2.364, 4.019, 22.172], [-2.993, 5.804, 22.178], [0.576, 7.601, 22.177]]}, "structure_relaxed_in_r2scan": {"lattice_angstrom": [[4.468, 4.468, 0.0], [-4.468, 4.468, 0.0], [2.056, 0.487, 40.632]], "species": ["Pd", "Pd", "Pd", "Pd", "Pd", "Cu", "Cu", "Cu", "Cu", "Cu", "Pd", "Pd", "Pd", "Pd", "Pd", "Zn", "Te", "Cd", "Cd", "Te", "Te", "Zn", "Zn", "Te", "Te", "Cd", "Cd", "Te", "Te", "Zn", "Zn", "Te", "Te", "Cd", "Cd", "Te", "Te", "Zn", "Zn", "Te", "Te", "Cd", "Cd", "Te", "Te", "Pd", "Te", "Zn", "Zn", "Zn", "Pd", "Pd", "Pd", "Pd", "Pd", "Cu", "Cu", "Cu", "Cu", "Cu", "Pd", "Pd", "Pd", "Pd", "Pd", "Cu", "Cu", "Cu", "Cu", "Cu", "Pd", "Pd", "Pd", "Pd", "Pd", "Cu", "Cu", "Cu", "Cu", "Cu"], "cartesian_positions_angstrom": [[-0.579, 5.332, -16.849], [2.09, 4.421, -16.816], [-1.482, 2.64, -16.829], [1.192, 1.75, -16.803], [0.313, 8.007, -16.794], [-2.309, 4.427, -15.207], [-1.481, 7.097, -15.181], [-0.633, 0.879, -15.174], [1.197, 6.178, -15.159], [0.296, 3.576, -15.159], [0.286, 8.01, -13.611], [1.204, 1.764, -13.57], [-1.478, 2.62, -13.461], [2.103, 4.446, -13.422], [-0.552, 5.33, -13.389], [0.355, 3.421, -11.857], [-2.541, 4.431, -11.81], [-1.331, 7.301, -11.53], [2.156, 5.858, -11.097], [0.018, 2.227, -9.39], [0.069, 6.634, -9.208], [0.033, -0.017, -7.838], [-0.047, 4.355, -7.83], [2.234, 4.468, -6.376], [-2.234, 4.468, -6.376], [2.234, 2.234, -4.653], [2.234, 6.702, -4.653], [0.0, 6.702, -2.929], [0.0, 2.234, -2.929], [0.0, 0.0, -1.464], [0.0, 4.468, -1.464], [2.234, 4.468, 0.0], [-2.234, 4.468, 0.0], [2.234, 2.234, 1.724], [2.234, 6.702, 1.724], [0.0, 6.702, 3.447], [0.0, 2.234, 3.447], [0.0, 0.0, 4.912], [0.0, 4.468, 4.912], [2.234, 4.468, 6.376], [-2.234, 4.468, 6.376], [2.229, 2.252, 8.107], [2.255, 6.674, 8.106], [0.019, 6.697, 9.789], [-0.019, 2.416, 9.884], [-0.46, 4.776, 11.638], [2.221, 4.137, 12.087], [-2.929, 5.664, 12.105], [0.635, 7.515, 12.208], [-1.155, 2.348, 12.303], [-1.218, 6.666, 13.777], [-0.287, 0.429, 13.811], [-2.105, 4.032, 13.891], [0.594, 3.131, 13.927], [1.463, 5.827, 13.918], [-0.337, 4.948, 15.555], [-1.193, 2.219, 15.552], [0.532, 7.597, 15.551], [-2.992, 5.812, 15.558], [2.412, 3.99, 15.579], [-2.11, 4.017, 17.176], [1.474, 5.807, 17.18], [0.577, 3.138, 17.19], [-0.311, 0.449, 17.216], [-1.213, 6.7, 17.235], [-0.316, 4.905, 18.851], [-1.217, 2.244, 18.85], [2.352, 4.036, 18.854], [-3.003, 5.805, 18.854], [0.599, 7.592, 18.854], [-2.102, 4.023, 20.512], [1.467, 5.811, 20.519], [0.578, 3.128, 20.509], [-0.32, 0.451, 20.501], [-1.209, 6.704, 20.495], [-0.327, 4.92, 22.167], [-1.205, 2.239, 22.156], [2.37, 4.012, 22.154], [-2.993, 5.805, 22.162], [0.567, 7.608, 22.163]]}}, {"contact_face": "(100)", "contact_strains_percent": [-0.1, -0.1], "area_angstrom2": 79.8, "formula": "Cd16Cu36Pd48Te32Zn15", "electron_barrier_eV": 0.8, "hole_barrier_eV": 0.67, "interface_energy_J_per_m2": 0.44, "rough_electron_barriers_at_the_semiconductors_upper_and_lower_faces_from_the_field_in_its_middle_eV": [0.63, 0.98], "depth_of_the_deepest_atom_whose_bonding_differs_from_the_bulks_angstrom": 4.7, "k_mesh": [4, 4, 1], "largest_force_eV_per_angstrom": 0.072, "relaxation_settled": true, "thickest_mixed_layer_angstrom": 0.8, "contact_atoms": 84, "contact_atoms_over_3.6_angstrom_from_the_semiconductors": 54, "structure_from_the_learned_potential": {"lattice_angstrom": [[8.936, 0.0, 0.0], [0.0, 8.936, 0.0], [-1.169, -0.095, 38.378]], "species": ["Pd", "Pd", "Pd", "Pd", "Pd", "Pd", "Pd", "Pd", "Pd", "Cu", "Cu", "Cu", "Cu", "Cu", "Cu", "Cu", "Cu", "Cu", "Pd", "Pd", "Pd", "Pd", "Pd", "Pd", "Pd", "Pd", "Pd", "Te", "Te", "Te", "Cd", "Cd", "Pd", "Te", "Cd", "Cd", "Te", "Te", "Te", "Te", "Zn", "Zn", "Zn", "Zn", "Te", "Te", "Te", "Te", "Cd", "Cd", "Cd", "Cd", "Te", "Te", "Te", "Te", "Zn", "Zn", "Zn", "Zn", "Te", "Te", "Te", "Te", "Cd", "Cd", "Cd", "Cd", "Te", "Te", "Te", "Te", "Zn", "Zn", "Zn", "Zn", "Te", "Te", "Te", "Te", "Cd", "Cd", "Cd", "Cd", "Te", "Te", "Te", "Pd", "Te", "Pd", "Zn", "Zn", "Zn", "Pd", "Pd", "Pd", "Pd", "Pd", "Pd", "Pd", "Pd", "Pd", "Cu", "Cu", "Cu", "Cu", "Cu", "Cu", "Cu", "Cu", "Cu", "Pd", "Pd", "Pd", "Pd", "Pd", "Pd", "Pd", "Pd", "Pd", "Cu", "Cu", "Cu", "Cu", "Cu", "Cu", "Cu", "Cu", "Cu", "Pd", "Pd", "Pd", "Pd", "Pd", "Pd", "Pd", "Pd", "Pd", "Cu", "Cu", "Cu", "Cu", "Cu", "Cu", "Cu", "Cu", "Cu"], "cartesian_positions_angstrom": [[8.29, 5.726, -17.231], [2.276, 5.728, -17.176], [8.304, 2.715, -17.229], [2.234, 2.708, -17.173], [5.353, 5.684, -17.15], [2.252, 8.725, -17.132], [5.375, 2.716, -17.129], [8.283, 8.717, -17.177], [5.377, 8.765, -17.098], [3.835, 7.227, -15.798], [3.756, 4.177, -15.753], [3.771, 1.299, -15.694], [6.932, 4.207, -15.671], [0.773, 4.218, -15.672], [6.86, 7.18, -15.657], [0.743, 7.191, -15.648], [0.758, 1.279, -15.599], [6.919, 1.313, -15.575], [2.377, 5.753, -14.271], [5.246, 5.718, -14.263], [5.289, 2.791, -14.231], [5.248, 8.697, -14.199], [2.379, 8.643, -14.187], [8.26, 8.652, -14.054], [2.33, 2.75, -14.062], [8.285, 5.691, -13.983], [8.37, 2.794, -13.828], [6.53, 4.304, -12.45], [0.962, 0.943, -12.408], [1.175, 4.511, -12.383], [3.987, 1.461, -12.282], [3.792, 7.035, -12.291], [1.017, 7.184, -12.056], [6.632, 8.697, -12.019], [6.786, 2.139, -10.353], [6.804, 6.369, -10.318], [4.194, 2.154, -9.391], [0.374, 6.788, -9.342], [4.24, 6.632, -9.357], [0.296, 2.317, -9.217], [0.009, 0.065, -7.845], [0.031, 4.532, -7.838], [4.45, -0.054, -7.864], [4.424, 4.41, -7.863], [6.702, 8.936, -6.376], [6.702, 4.468, -6.376], [2.234, 0.0, -6.376], [2.234, 4.468, -6.376], [6.702, 6.702, -4.653], [6.702, 2.234, -4.653], [2.234, 6.702, -4.653], [2.234, 2.234, -4.653], [8.936, 6.702, -2.929], [0.0, 2.234, -2.929], [4.468, 6.702, -2.929], [4.468, 2.234, -2.929], [0.0, 0.0, -1.464], [0.0, 4.468, -1.464], [4.468, 0.0, -1.464], [4.468, 4.468, -1.464], [6.702, 8.936, 0.0], [6.702, 4.468, 0.0], [2.234, 0.0, 0.0], [2.234, 4.468, 0.0], [6.702, 6.702, 1.724], [6.702, 2.234, 1.724], [2.234, 6.702, 1.724], [2.234, 2.234, 1.724], [8.936, 6.702, 3.447], [0.0, 2.234, 3.447], [4.468, 6.702, 3.447], [4.468, 2.234, 3.447], [0.0, 0.0, 4.912], [0.0, 4.468, 4.912], [4.468, 0.0, 4.912], [4.468, 4.468, 4.912], [6.702, 8.936, 6.376], [6.702, 4.468, 6.376], [2.234, 0.0, 6.376], [2.234, 4.468, 6.376], [7.018, 6.784, 8.23], [6.927, 2.244, 8.092], [1.708, 6.732, 8.083], [2.344, 2.278, 8.111], [8.708, 4.676, 10.081], [4.399, 5.954, 9.397], [5.274, 1.136, 10.3], [8.933, 7.256, 10.107], [8.925, 0.957, 10.109], [2.615, 1.238, 10.485], [5.641, 4.106, 10.869], [2.547, 7.344, 10.86], [2.661, 3.899, 10.923], [7.202, 5.687, 12.031], [4.151, 5.717, 12.154], [7.127, -0.303, 11.985], [1.138, 5.584, 12.203], [7.167, 2.534, 12.027], [4.197, -0.317, 12.32], [4.268, 2.574, 12.336], [0.992, 2.608, 12.293], [1.064, -0.268, 12.343], [5.79, 4.18, 13.65], [5.796, 7.129, 13.668], [2.647, 4.094, 13.686], [2.601, 7.134, 13.717], [8.462, 4.145, 13.722], [8.496, 7.14, 13.724], [5.816, 1.103, 13.812], [2.622, 1.182, 13.792], [8.445, 1.129, 13.848], [4.179, 5.625, 15.069], [1.129, 5.615, 15.151], [4.212, 2.684, 15.169], [4.173, -0.362, 15.18], [1.098, 2.684, 15.208], [1.125, -0.353, 15.243], [7.099, 2.708, 15.34], [7.11, 5.641, 15.305], [7.113, -0.406, 15.378], [8.627, 1.16, 16.758], [8.681, 7.059, 16.795], [8.656, 4.192, 16.788], [5.576, 1.157, 16.739], [5.516, 7.057, 16.769], [5.542, 4.197, 16.771], [2.672, 1.185, 16.616], [2.678, 7.058, 16.645], [2.677, 4.17, 16.64], [7.09, -0.362, 18.193], [7.09, 5.642, 18.237], [7.102, 2.661, 18.187], [4.075, -0.323, 18.209], [4.064, 5.619, 18.289], [4.083, 2.647, 18.216], [1.24, -0.332, 18.196], [1.251, 5.627, 18.268], [1.221, 2.646, 18.197], [8.607, 1.13, 19.621], [8.626, 7.148, 19.67], [8.617, 4.131, 19.656], [5.62, 1.152, 19.653], [5.58, 7.148, 19.714], [5.615, 4.109, 19.689], [2.646, 1.156, 19.786], [2.669, 7.172, 19.827], [2.642, 4.081, 19.814]]}, "structure_relaxed_in_r2scan": {"lattice_angstrom": [[8.936, 0.0, 0.0], [0.0, 8.936, 0.0], [-1.17, -0.102, 38.343]], "species": ["Pd", "Pd", "Pd", "Pd", "Pd", "Pd", "Pd", "Pd", "Pd", "Cu", "Cu", "Cu", "Cu", "Cu", "Cu", "Cu", "Cu", "Cu", "Pd", "Pd", "Pd", "Pd", "Pd", "Pd", "Pd", "Pd", "Pd", "Te", "Te", "Te", "Cd", "Cd", "Pd", "Te", "Cd", "Cd", "Te", "Te", "Te", "Te", "Zn", "Zn", "Zn", "Zn", "Te", "Te", "Te", "Te", "Cd", "Cd", "Cd", "Cd", "Te", "Te", "Te", "Te", "Zn", "Zn", "Zn", "Zn", "Te", "Te", "Te", "Te", "Cd", "Cd", "Cd", "Cd", "Te", "Te", "Te", "Te", "Zn", "Zn", "Zn", "Zn", "Te", "Te", "Te", "Te", "Cd", "Cd", "Cd", "Cd", "Te", "Te", "Te", "Pd", "Te", "Pd", "Zn", "Zn", "Zn", "Pd", "Pd", "Pd", "Pd", "Pd", "Pd", "Pd", "Pd", "Pd", "Cu", "Cu", "Cu", "Cu", "Cu", "Cu", "Cu", "Cu", "Cu", "Pd", "Pd", "Pd", "Pd", "Pd", "Pd", "Pd", "Pd", "Pd", "Cu", "Cu", "Cu", "Cu", "Cu", "Cu", "Cu", "Cu", "Cu", "Pd", "Pd", "Pd", "Pd", "Pd", "Pd", "Pd", "Pd", "Pd", "Cu", "Cu", "Cu", "Cu", "Cu", "Cu", "Cu", "Cu", "Cu"], "cartesian_positions_angstrom": [[8.289, 5.732, -17.222], [2.287, 5.723, -17.166], [8.299, 2.73, -17.224], [2.248, 2.728, -17.149], [5.345, 5.695, -17.15], [2.265, 8.727, -17.123], [5.365, 2.728, -17.135], [8.287, 8.72, -17.184], [5.365, 8.766, -17.104], [3.835, 7.233, -15.786], [3.771, 4.196, -15.721], [3.778, 1.292, -15.692], [6.918, 4.221, -15.685], [0.77, 4.233, -15.676], [6.848, 7.199, -15.679], [0.756, 7.196, -15.664], [0.754, 1.278, -15.628], [6.913, 1.304, -15.6], [2.375, 5.774, -14.273], [5.257, 5.749, -14.262], [5.297, 2.775, -14.248], [5.256, 8.707, -14.202], [2.376, 8.646, -14.186], [8.269, 8.646, -14.087], [2.314, 2.74, -14.082], [8.26, 5.715, -14.008], [8.345, 2.816, -13.872], [6.502, 4.297, -12.481], [0.947, 0.948, -12.448], [1.119, 4.525, -12.45], [3.994, 1.457, -12.306], [3.786, 7.048, -12.302], [0.991, 7.2, -12.028], [6.641, 8.664, -12.028], [6.797, 2.122, -10.378], [6.828, 6.355, -10.317], [4.205, 2.158, -9.394], [0.4, 6.782, -9.33], [4.248, 6.629, -9.36], [0.304, 2.307, -9.218], [0.004, 0.059, -7.853], [0.024, 4.522, -7.846], [4.456, -0.046, -7.875], [4.428, 4.407, -7.866], [6.702, 8.936, -6.376], [6.702, 4.468, -6.376], [2.234, 0.0, -6.376], [2.234, 4.468, -6.376], [6.702, 6.702, -4.653], [6.702, 2.234, -4.653], [2.234, 6.702, -4.653], [2.234, 2.234, -4.653], [8.936, 6.702, -2.929], [0.0, 2.234, -2.929], [4.468, 6.702, -2.929], [4.468, 2.234, -2.929], [0.0, 0.0, -1.464], [0.0, 4.468, -1.464], [4.468, 0.0, -1.464], [4.468, 4.468, -1.464], [6.702, 8.936, 0.0], [6.702, 4.468, 0.0], [2.234, 0.0, 0.0], [2.234, 4.468, 0.0], [6.702, 6.702, 1.724], [6.702, 2.234, 1.724], [2.234, 6.702, 1.724], [2.234, 2.234, 1.724], [8.936, 6.702, 3.447], [0.0, 2.234, 3.447], [4.468, 6.702, 3.447], [4.468, 2.234, 3.447], [0.0, 0.0, 4.912], [0.0, 4.468, 4.912], [4.468, 0.0, 4.912], [4.468, 4.468, 4.912], [6.702, 8.936, 6.376], [6.702, 4.468, 6.376], [2.234, 0.0, 6.376], [2.234, 4.468, 6.376], [7.09, 6.771, 8.208], [6.919, 2.245, 8.13], [1.634, 6.727, 8.067], [2.355, 2.297, 8.129], [8.705, 4.638, 10.159], [4.413, 5.999, 9.396], [5.319, 1.09, 10.371], [8.922, 7.227, 10.135], [8.923, 0.95, 10.201], [2.636, 1.23, 10.487], [5.612, 4.132, 10.859], [2.55, 7.33, 10.873], [2.678, 3.894, 10.9], [7.173, 5.693, 12.059], [4.139, 5.712, 12.173], [7.122, -0.311, 11.977], [1.168, 5.582, 12.218], [7.149, 2.566, 12.001], [4.178, -0.33, 12.343], [4.27, 2.576, 12.331], [0.989, 2.63, 12.278], [1.078, -0.275, 12.36], [5.772, 4.17, 13.66], [5.776, 7.129, 13.688], [2.659, 4.084, 13.695], [2.602, 7.128, 13.736], [8.459, 4.146, 13.718], [8.508, 7.136, 13.72], [5.811, 1.112, 13.798], [2.613, 1.198, 13.785], [8.461, 1.136, 13.826], [4.175, 5.624, 15.081], [1.131, 5.606, 15.152], [4.207, 2.668, 15.179], [4.166, -0.347, 15.183], [1.1, 2.685, 15.199], [1.126, -0.345, 15.233], [7.103, 2.696, 15.325], [7.11, 5.637, 15.29], [7.119, -0.393, 15.346], [8.621, 1.161, 16.748], [8.668, 7.069, 16.771], [8.643, 4.18, 16.772], [5.593, 1.15, 16.738], [5.535, 7.072, 16.746], [5.563, 4.185, 16.755], [2.662, 1.18, 16.631], [2.672, 7.072, 16.648], [2.67, 4.161, 16.642], [7.101, -0.358, 18.19], [7.096, 5.644, 18.218], [7.106, 2.659, 18.185], [4.083, -0.324, 18.2], [4.078, 5.621, 18.256], [4.093, 2.644, 18.193], [1.224, -0.331, 18.188], [1.233, 5.626, 18.237], [1.208, 2.648, 18.188], [8.613, 1.14, 19.619], [8.63, 7.135, 19.654], [8.618, 4.133, 19.642], [5.619, 1.152, 19.639], [5.589, 7.142, 19.689], [5.611, 4.116, 19.663], [2.64, 1.164, 19.747], [2.66, 7.154, 19.784], [2.647, 4.088, 19.763]]}}, {"contact_face": "(100)", "contact_strains_percent": [6.0, 6.0], "area_angstrom2": 39.9, "formula": "Cd8Cu20Pd26Te18Zn8", "electron_barrier_eV": 0.63, "hole_barrier_eV": 0.84, "interface_energy_J_per_m2": 0.23, "k_mesh": [4, 4, 1], "largest_force_eV_per_angstrom": 0.109, "relaxation_settled": true, "thickest_mixed_layer_angstrom": 0.3, "contact_atoms": 46, "contact_atoms_over_3.6_angstrom_from_the_semiconductors": 30, "structure_from_the_learned_potential": {"lattice_angstrom": [[4.468, 4.468, 0.0], [-4.468, 4.468, 0.0], [2.055, -2.442, 41.661]], "species": ["Pd", "Pd", "Pd", "Pd", "Cu", "Cu", "Cu", "Cu", "Pd", "Pd", "Pd", "Pd", "Te", "Te", "Cd", "Pd", "Cd", "Te", "Te", "Zn", "Zn", "Te", "Te", "Cd", "Cd", "Te", "Te", "Zn", "Zn", "Te", "Te", "Cd", "Cd", "Te", "Te", "Zn", "Zn", "Te", "Te", "Cd", "Cd", "Te", "Te", "Zn", "Pd", "Te", "Te", "Zn", "Pd", "Pd", "Pd", "Pd", "Cu", "Cu", "Cu", "Cu", "Pd", "Pd", "Pd", "Pd", "Cu", "Cu", "Cu", "Cu", "Pd", "Pd", "Pd", "Pd", "Cu", "Cu", "Cu", "Cu", "Pd", "Pd", "Pd", "Pd", "Cu", "Cu", "Cu", "Cu"], "cartesian_positions_angstrom": [[-2.116, 2.227, -16.673], [0.502, 4.458, -16.644], [-3.966, 4.462, -16.642], [-2.118, 6.696, -16.63], [-1.737, 4.486, -15.319], [0.154, 2.224, -15.287], [2.731, 4.442, -15.322], [0.101, 6.693, -15.322], [-2.068, 2.225, -13.96], [-4.03, 4.461, -13.836], [0.444, 4.456, -13.838], [-2.042, 6.696, -13.728], [2.672, 4.572, -12.323], [-1.796, 4.353, -12.335], [0.332, 6.694, -12.188], [0.016, 2.224, -12.093], [2.142, 2.223, -10.368], [0.208, 6.7, -9.31], [-0.385, 2.234, -9.317], [0.009, 0.046, -7.846], [0.01, 4.419, -7.844], [2.234, 4.468, -6.376], [-2.234, 4.468, -6.376], [2.234, 2.234, -4.653], [2.234, 6.702, -4.653], [0.0, 6.702, -2.929], [0.0, 2.234, -2.929], [0.0, 0.0, -1.464], [0.0, 4.468, -1.464], [2.234, 4.468, 0.0], [-2.234, 4.468, 0.0], [2.234, 2.234, 1.724], [2.234, 6.702, 1.724], [0.0, 6.702, 3.447], [0.0, 2.234, 3.447], [0.0, 0.0, 4.912], [0.0, 4.468, 4.912], [2.234, 4.468, 6.376], [-2.234, 4.468, 6.376], [2.195, 2.219, 8.098], [2.216, 6.679, 8.11], [-0.028, 7.09, 9.744], [-0.006, 2.217, 9.924], [-0.126, 4.672, 10.634], [0.323, 6.458, 12.398], [-2.25, 4.223, 12.546], [2.258, 4.335, 12.498], [0.208, 1.977, 12.667], [0.027, 4.194, 14.004], [-2.053, 6.522, 13.962], [2.545, 6.493, 14.06], [-0.015, 8.753, 14.04], [0.298, 6.476, 15.426], [2.18, 4.264, 15.508], [-2.279, 4.272, 15.49], [0.318, 2.018, 15.538], [-1.896, 6.494, 16.809], [-0.061, 4.266, 16.818], [2.539, 6.499, 16.831], [-0.054, 8.7, 16.822], [0.355, 2.019, 18.191], [-2.324, 4.264, 18.194], [2.142, 4.259, 18.194], [0.352, 6.484, 18.199], [-0.077, 8.722, 19.551], [2.575, 6.491, 19.559], [-1.895, 6.492, 19.552], [-0.077, 4.251, 19.556], [0.365, 2.021, 20.916], [-2.334, 4.258, 20.916], [2.132, 4.257, 20.919], [0.364, 6.486, 20.918], [-0.074, 8.721, 22.271], [2.575, 6.491, 22.283], [-1.895, 6.488, 22.281], [-0.08, 4.251, 22.286], [0.356, 2.024, 23.642], [-2.323, 4.254, 23.648], [2.138, 4.255, 23.636], [0.356, 6.484, 23.638]]}, "structure_relaxed_in_r2scan": {"lattice_angstrom": [[4.468, 4.468, 0.0], [-4.468, 4.468, 0.0], [2.056, -2.434, 41.673]], "species": ["Pd", "Pd", "Pd", "Pd", "Cu", "Cu", "Cu", "Cu", "Pd", "Pd", "Pd", "Pd", "Te", "Te", "Cd", "Pd", "Cd", "Te", "Te", "Zn", "Zn", "Te", "Te", "Cd", "Cd", "Te", "Te", "Zn", "Zn", "Te", "Te", "Cd", "Cd", "Te", "Te", "Zn", "Zn", "Te", "Te", "Cd", "Cd", "Te", "Te", "Zn", "Pd", "Te", "Te", "Zn", "Pd", "Pd", "Pd", "Pd", "Cu", "Cu", "Cu", "Cu", "Pd", "Pd", "Pd", "Pd", "Cu", "Cu", "Cu", "Cu", "Pd", "Pd", "Pd", "Pd", "Cu", "Cu", "Cu", "Cu", "Pd", "Pd", "Pd", "Pd", "Cu", "Cu", "Cu", "Cu"], "cartesian_positions_angstrom": [[-2.056, 2.222, -16.656], [0.439, 4.456, -16.632], [-4.03, 4.457, -16.631], [-2.059, 6.689, -16.613], [-1.797, 4.47, -15.332], [0.201, 2.222, -15.289], [2.672, 4.442, -15.333], [0.165, 6.69, -15.302], [-2.007, 2.222, -13.922], [-4.047, 4.47, -13.823], [0.422, 4.443, -13.826], [-2.006, 6.691, -13.747], [2.672, 4.542, -12.331], [-1.794, 4.372, -12.334], [0.348, 6.69, -12.218], [0.019, 2.224, -12.006], [2.13, 2.223, -10.311], [0.201, 6.696, -9.314], [-0.428, 2.229, -9.306], [0.011, 0.05, -7.854], [0.012, 4.409, -7.853], [2.234, 4.468, -6.376], [-2.234, 4.468, -6.376], [2.234, 2.234, -4.653], [2.234, 6.702, -4.653], [0.0, 6.702, -2.929], [0.0, 2.234, -2.929], [0.0, 0.0, -1.464], [0.0, 4.468, -1.464], [2.234, 4.468, 0.0], [-2.234, 4.468, 0.0], [2.234, 2.234, 1.724], [2.234, 6.702, 1.724], [0.0, 6.702, 3.447], [0.0, 2.234, 3.447], [0.0, 0.0, 4.912], [0.0, 4.468, 4.912], [2.234, 4.468, 6.376], [-2.234, 4.468, 6.376], [2.205, 2.217, 8.101], [2.192, 6.676, 8.112], [-0.03, 7.116, 9.745], [-0.013, 2.229, 9.9], [-0.165, 4.681, 10.621], [0.361, 6.455, 12.342], [-2.248, 4.214, 12.549], [2.249, 4.336, 12.507], [0.189, 1.994, 12.659], [0.038, 4.204, 14.002], [-2.073, 6.518, 13.948], [2.524, 6.498, 14.053], [-0.001, 8.758, 14.02], [0.261, 6.483, 15.406], [2.24, 4.257, 15.515], [-2.23, 4.272, 15.5], [0.28, 2.018, 15.522], [-1.935, 6.49, 16.788], [0.001, 4.275, 16.803], [2.484, 6.498, 16.817], [0.012, 8.698, 16.809], [0.295, 2.021, 18.18], [-2.254, 4.266, 18.189], [2.209, 4.256, 18.182], [0.291, 6.485, 18.208], [-0.002, 8.728, 19.554], [2.52, 6.491, 19.561], [-1.961, 6.494, 19.552], [0.0, 4.249, 19.558], [0.295, 2.023, 20.921], [-2.258, 4.258, 20.926], [2.207, 4.258, 20.928], [0.294, 6.486, 20.914], [-0.009, 8.722, 22.278], [2.502, 6.492, 22.29], [-1.964, 6.491, 22.287], [-0.008, 4.256, 22.294], [0.292, 2.026, 23.656], [-2.252, 4.257, 23.652], [2.21, 4.256, 23.651], [0.289, 6.484, 23.657]]}}, {"contact_face": "(110)", "contact_strains_percent": [6.0, -0.1], "area_angstrom2": 79.8, "formula": "Cd16Cu35Pd43Te32Zn17", "electron_barrier_eV": 0.54, "hole_barrier_eV": 0.94, "interface_energy_J_per_m2": 0.33, "rough_electron_barriers_at_the_semiconductors_upper_and_lower_faces_from_the_field_in_its_middle_eV": [0.31, 0.77], "depth_of_the_deepest_atom_whose_bonding_differs_from_the_bulks_angstrom": 4.7, "k_mesh": [4, 4, 1], "largest_force_eV_per_angstrom": 0.069, "relaxation_settled": true, "thickest_mixed_layer_angstrom": 2.1, "contact_atoms": 78, "contact_atoms_over_3.6_angstrom_from_the_semiconductors": 40, "structure_from_the_learned_potential": {"lattice_angstrom": [[8.936, 0.0, 0.0], [0.0, 8.936, 0.0], [-2.467, -1.452, 38.516]], "species": ["Cu", "Cu", "Cu", "Cu", "Cu", "Cu", "Pd", "Pd", "Pd", "Pd", "Pd", "Pd", "Pd", "Pd", "Pd", "Pd", "Zn", "Te", "Te", "Cu", "Pd", "Pd", "Te", "Te", "Cd", "Cd", "Cd", "Cd", "Te", "Te", "Te", "Te", "Zn", "Zn", "Zn", "Zn", "Te", "Te", "Te", "Te", "Cd", "Cd", "Cd", "Cd", "Te", "Te", "Te", "Te", "Zn", "Zn", "Zn", "Zn", "Te", "Te", "Te", "Te", "Cd", "Cd", "Cd", "Cd", "Te", "Te", "Te", "Te", "Zn", "Zn", "Zn", "Zn", "Te", "Te", "Te", "Te", "Cd", "Cd", "Cd", "Cd", "Te", "Te", "Te", "Te", "Zn", "Zn", "Pd", "Cu", "Pd", "Pd", "Pd", "Pd", "Cu", "Cu", "Cu", "Pd", "Pd", "Zn", "Zn", "Pd", "Pd", "Pd", "Pd", "Cu", "Cu", "Pd", "Cu", "Cu", "Cu", "Cu", "Pd", "Pd", "Pd", "Pd", "Pd", "Pd", "Pd", "Cu", "Cu", "Cu", "Cu", "Cu", "Cu", "Pd", "Pd", "Pd", "Pd", "Pd", "Pd", "Cu", "Cu", "Cu", "Cu", "Cu", "Cu", "Pd", "Pd", "Pd", "Pd", "Pd", "Pd", "Cu", "Cu", "Cu", "Cu", "Cu", "Cu"], "cartesian_positions_angstrom": [[2.258, 4.422, -15.723], [6.732, 4.416, -15.714], [2.269, 7.42, -15.665], [6.751, 7.43, -15.658], [2.267, 1.417, -15.631], [6.751, 1.411, -15.616], [4.524, -0.025, -15.607], [0.063, -0.016, -15.582], [4.505, 2.996, -15.508], [4.515, 5.868, -15.507], [0.045, 2.971, -15.484], [0.04, 5.872, -15.423], [2.313, 2.917, -13.554], [6.656, 2.915, -13.546], [6.697, 5.83, -13.483], [2.273, 5.824, -13.484], [4.471, 1.46, -13.492], [4.464, 7.483, -13.421], [8.934, 7.564, -13.367], [8.932, 1.465, -13.364], [2.261, 0.067, -13.245], [6.669, 0.059, -13.233], [8.952, 4.166, -12.967], [4.486, 4.256, -12.748], [2.212, 1.709, -11.08], [6.739, 1.707, -11.073], [2.233, 7.266, -11.005], [6.684, 7.257, -10.999], [4.472, 2.185, -9.332], [-0.008, 6.735, -9.315], [4.457, 6.738, -9.301], [0.007, 2.203, -9.316], [0.001, 0.011, -7.812], [0.002, 4.454, -7.845], [4.469, 0.017, -7.81], [4.469, 4.431, -7.858], [6.702, 8.936, -6.376], [6.702, 4.468, -6.376], [2.234, 0.0, -6.376], [2.234, 4.468, -6.376], [6.702, 6.702, -4.653], [6.702, 2.234, -4.653], [2.234, 6.702, -4.653], [2.234, 2.234, -4.653], [8.936, 6.702, -2.929], [0.0, 2.234, -2.929], [4.468, 6.702, -2.929], [4.468, 2.234, -2.929], [0.0, 0.0, -1.464], [0.0, 4.468, -1.464], [4.468, 0.0, -1.464], [4.468, 4.468, -1.464], [6.702, 8.936, 0.0], [6.702, 4.468, 0.0], [2.234, 0.0, 0.0], [2.234, 4.468, 0.0], [6.702, 6.702, 1.724], [6.702, 2.234, 1.724], [2.234, 6.702, 1.724], [2.234, 2.234, 1.724], [8.936, 6.702, 3.447], [0.0, 2.234, 3.447], [4.468, 6.702, 3.447], [4.468, 2.234, 3.447], [0.0, 0.0, 4.912], [0.0, 4.468, 4.912], [4.468, 0.0, 4.912], [4.468, 4.468, 4.912], [6.702, 8.936, 6.376], [6.702, 4.468, 6.376], [2.234, 0.0, 6.376], [2.234, 4.468, 6.376], [6.713, 6.708, 8.128], [6.686, 2.203, 8.078], [2.258, 6.703, 8.117], [2.229, 2.27, 8.047], [8.954, 6.497, 9.853], [4.479, 6.498, 9.868], [8.696, 2.717, 10.067], [4.697, 2.711, 10.1], [3.976, 8.94, 10.544], [0.426, 8.96, 10.53], [2.217, 1.804, 10.63], [6.632, 2.952, 12.489], [4.431, 4.47, 12.399], [8.858, 4.462, 12.358], [8.803, 7.365, 12.434], [4.471, 7.365, 12.473], [2.174, 8.832, 12.52], [6.632, 8.969, 12.544], [2.149, 5.956, 12.577], [8.899, 1.522, 12.498], [4.409, 1.515, 12.504], [6.634, 5.912, 12.601], [2.168, 3.139, 12.757], [6.952, 4.44, 14.611], [6.943, 7.447, 14.614], [6.945, 1.499, 14.623], [2.464, 1.447, 14.62], [0.235, 8.888, 14.514], [4.716, 8.915, 14.54], [2.498, 7.444, 14.643], [0.245, 5.923, 14.538], [4.735, 5.92, 14.584], [4.707, 3.023, 14.571], [0.248, 3.04, 14.575], [2.511, 4.552, 14.719], [0.315, 1.478, 16.609], [4.786, 1.488, 16.628], [0.327, 4.482, 16.672], [4.778, 4.468, 16.69], [0.318, 7.439, 16.634], [4.81, 7.445, 16.652], [2.581, 8.911, 16.736], [7.043, 8.931, 16.721], [2.573, 2.953, 16.707], [7.05, 2.979, 16.719], [2.582, 6.024, 16.792], [7.043, 5.952, 16.711], [6.685, 1.496, 18.786], [2.209, 1.486, 18.774], [6.699, 4.466, 18.794], [2.231, 4.452, 18.78], [6.692, 7.44, 18.816], [2.211, 7.474, 18.852], [-0.058, 8.941, 18.693], [4.424, 8.944, 18.706], [-0.045, 2.956, 18.708], [4.42, 2.95, 18.731], [-0.04, 5.972, 18.72], [4.416, 5.976, 18.734], [4.667, 1.46, 20.808], [0.185, 1.467, 20.791], [4.655, 4.471, 20.794], [0.183, 4.468, 20.778], [4.625, 7.466, 20.798], [0.148, 7.462, 20.791], [6.904, 8.98, 20.894], [2.441, 9.006, 20.905], [6.898, 2.984, 20.9], [2.446, 2.969, 20.868], [6.895, 5.906, 20.914], [2.438, 5.903, 20.886]]}, "structure_relaxed_in_r2scan": {"lattice_angstrom": [[8.936, 0.0, 0.0], [0.0, 8.936, 0.0], [-2.457, -1.452, 38.483]], "species": ["Cu", "Cu", "Cu", "Cu", "Cu", "Cu", "Pd", "Pd", "Pd", "Pd", "Pd", "Pd", "Pd", "Pd", "Pd", "Pd", "Zn", "Te", "Te", "Cu", "Pd", "Pd", "Te", "Te", "Cd", "Cd", "Cd", "Cd", "Te", "Te", "Te", "Te", "Zn", "Zn", "Zn", "Zn", "Te", "Te", "Te", "Te", "Cd", "Cd", "Cd", "Cd", "Te", "Te", "Te", "Te", "Zn", "Zn", "Zn", "Zn", "Te", "Te", "Te", "Te", "Cd", "Cd", "Cd", "Cd", "Te", "Te", "Te", "Te", "Zn", "Zn", "Zn", "Zn", "Te", "Te", "Te", "Te", "Cd", "Cd", "Cd", "Cd", "Te", "Te", "Te", "Te", "Zn", "Zn", "Pd", "Cu", "Pd", "Pd", "Pd", "Pd", "Cu", "Cu", "Cu", "Pd", "Pd", "Zn", "Zn", "Pd", "Pd", "Pd", "Pd", "Cu", "Cu", "Pd", "Cu", "Cu", "Cu", "Cu", "Pd", "Pd", "Pd", "Pd", "Pd", "Pd", "Pd", "Cu", "Cu", "Cu", "Cu", "Cu", "Cu", "Pd", "Pd", "Pd", "Pd", "Pd", "Pd", "Cu", "Cu", "Cu", "Cu", "Cu", "Cu", "Pd", "Pd", "Pd", "Pd", "Pd", "Pd", "Cu", "Cu", "Cu", "Cu", "Cu", "Cu"], "cartesian_positions_angstrom": [[2.25, 4.433, -15.715], [6.732, 4.427, -15.71], [2.244, 7.42, -15.66], [6.738, 7.427, -15.656], [2.261, 1.432, -15.644], [6.726, 1.43, -15.636], [4.501, -0.038, -15.54], [0.034, -0.012, -15.504], [4.49, 3.021, -15.478], [4.505, 5.888, -15.437], [0.031, 2.964, -15.467], [0.031, 5.88, -15.368], [2.302, 2.92, -13.569], [6.678, 2.918, -13.567], [6.705, 5.848, -13.485], [2.284, 5.848, -13.487], [4.487, 1.472, -13.48], [4.493, 7.496, -13.329], [8.962, 7.56, -13.283], [8.952, 1.485, -13.307], [2.278, 0.07, -13.348], [6.698, 0.068, -13.343], [8.962, 4.198, -13.015], [4.494, 4.263, -12.819], [2.206, 1.677, -11.122], [6.757, 1.674, -11.118], [2.24, 7.283, -11.013], [6.692, 7.285, -11.009], [4.478, 2.172, -9.365], [-0.003, 6.737, -9.301], [4.464, 6.728, -9.292], [0.012, 2.199, -9.326], [0.0, 0.013, -7.816], [0.0, 4.452, -7.859], [4.468, 0.018, -7.822], [4.468, 4.415, -7.878], [6.702, 8.936, -6.376], [6.702, 4.468, -6.376], [2.234, 0.0, -6.376], [2.234, 4.468, -6.376], [6.702, 6.702, -4.653], [6.702, 2.234, -4.653], [2.234, 6.702, -4.653], [2.234, 2.234, -4.653], [8.936, 6.702, -2.929], [0.0, 2.234, -2.929], [4.468, 6.702, -2.929], [4.468, 2.234, -2.929], [0.0, 0.0, -1.464], [0.0, 4.468, -1.464], [4.468, 0.0, -1.464], [4.468, 4.468, -1.464], [6.702, 8.936, 0.0], [6.702, 4.468, 0.0], [2.234, 0.0, 0.0], [2.234, 4.468, 0.0], [6.702, 6.702, 1.724], [6.702, 2.234, 1.724], [2.234, 6.702, 1.724], [2.234, 2.234, 1.724], [8.936, 6.702, 3.447], [0.0, 2.234, 3.447], [4.468, 6.702, 3.447], [4.468, 2.234, 3.447], [0.0, 0.0, 4.912], [0.0, 4.468, 4.912], [4.468, 0.0, 4.912], [4.468, 4.468, 4.912], [6.702, 8.936, 6.376], [6.702, 4.468, 6.376], [2.234, 0.0, 6.376], [2.234, 4.468, 6.376], [6.715, 6.708, 8.159], [6.682, 2.191, 8.1], [2.25, 6.703, 8.134], [2.224, 2.284, 8.066], [8.966, 6.459, 9.889], [4.469, 6.472, 9.892], [8.743, 2.707, 10.04], [4.644, 2.715, 10.052], [4.143, 8.949, 10.597], [0.29, 8.954, 10.584], [2.221, 1.73, 10.652], [6.663, 2.964, 12.519], [4.463, 4.473, 12.345], [8.878, 4.474, 12.307], [8.845, 7.353, 12.458], [4.484, 7.345, 12.482], [2.196, 8.822, 12.54], [6.659, 8.971, 12.55], [2.181, 5.947, 12.599], [8.926, 1.54, 12.509], [4.436, 1.545, 12.505], [6.663, 5.904, 12.622], [2.19, 3.163, 12.745], [6.949, 4.437, 14.633], [6.947, 7.456, 14.616], [6.946, 1.496, 14.63], [2.466, 1.455, 14.611], [0.236, 8.908, 14.506], [4.717, 8.92, 14.516], [2.498, 7.446, 14.651], [0.245, 5.887, 14.532], [4.725, 5.899, 14.572], [4.706, 3.05, 14.553], [0.24, 3.061, 14.56], [2.508, 4.54, 14.733], [0.309, 1.484, 16.593], [4.776, 1.489, 16.6], [0.308, 4.477, 16.676], [4.765, 4.468, 16.687], [0.31, 7.44, 16.6], [4.804, 7.45, 16.618], [2.565, 8.921, 16.742], [7.031, 8.929, 16.732], [2.556, 2.945, 16.715], [7.026, 2.976, 16.73], [2.568, 6.024, 16.79], [7.025, 5.962, 16.717], [6.711, 1.488, 18.802], [2.235, 1.482, 18.795], [6.735, 4.473, 18.794], [2.266, 4.458, 18.774], [6.719, 7.442, 18.826], [2.242, 7.474, 18.858], [-0.019, 8.938, 18.671], [4.46, 8.945, 18.68], [-0.012, 2.952, 18.702], [4.456, 2.945, 18.715], [-0.002, 5.984, 18.7], [4.453, 5.985, 18.712], [4.61, 1.468, 20.786], [0.13, 1.472, 20.776], [4.619, 4.478, 20.778], [0.146, 4.478, 20.766], [4.588, 7.458, 20.781], [0.116, 7.453, 20.776], [6.844, 8.951, 20.911], [2.376, 8.986, 20.928], [6.848, 3.005, 20.907], [2.394, 2.998, 20.876], [6.84, 5.914, 20.931], [2.384, 5.902, 20.895]]}}], "notes_on_the_results": {"notes": ["in cell 3 the two interfaces together are rich in the semiconductor's anions, as the search could choose among a face's endings and add atoms; a real contact with fewer to draw on could have another barrier", "in 1 of its 4 cells the two crystals have mixed, so the interface isn't abrupt: the barrier there is that of the mixed layer found, and not of the contact's own crystal and face, and the interface energy includes the heat of that reaction, as far as this thin cell and short search let it go", "the search could add or remove atoms at the chemical potentials given, as if from a reservoir, and the interface energy includes what that gained; had the two crystals been their only source, with pure elements left over or the alloy's proportions shifted, the same cells would give 0.60 J/m², or less if those elements reacted in turn", "along (001) this ordered alloy is a stack of pure planes, and the search tried only three of each face's four endings, so which parent compound's layer meets the contact, and a surplus of up to a plane, may come from that limit or from only a slight preference"]}, "run_times": ["structure search with the learned potential PET-MAD, 4 runs (80 to 147 atoms): 411 to 933 s each on 16 vCPUs (AMD EPYC, Intel Xeon).", "r²SCAN relaxation in our DFT code, 4 runs (80 to 147 atoms): 59 to 520 s each on 16 vCPUs (AMD EPYC, Intel Xeon).", "r²SCAN single point in our DFT code (80 atoms): 846 s on 16 vCPUs (Intel Xeon).", "r²SCAN single point in our DFT code, 2 runs (143 to 147 atoms): 181 to 184 s each on 60 vCPUs (AMD EPYC).", "r²SCAN single point in our DFT code (80 atoms): 355 s on 16 vCPUs (Intel Xeon)."]}